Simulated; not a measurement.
{"formula": "TlSrCl3", "space_group": "Cmcm", "property": "relaxed structure and formation energy", "method": {"name": "r²SCAN+rVV10", "program": "our DFT code"}, "notes": ["A learned potential took the relaxation's first steps, and DFT finished it. No distortion of lower symmetry was looked for, except any that an order of spins or orbitals brings, so the crystal may be unstable against one.", "The values with spin–orbit coupling rest on a further run, with no atom moved. All the others leave it out. In our tests on six compounds, our DFT code and VASP differed by 0.01 eV per atom on average in the coupling's effect on the formation energy.", "The hull is built from a list of measured and predicted phases of these elements, in the same method. Most of those were relaxed by a learned potential and then loosely by DFT, which in a few left the potential's cell as it was.", "Without spin–orbit coupling, which lowers free atoms of Tl, Pb, Bi and Po, the cohesive energy is too high.", "A label such as Cl1 counts that element's sites, in the structure's order.", "Our list of phases has no other structure of this formula, so none was compared.", "Without spin–orbit coupling, the gap in r²SCAN+rVV10 of a halide of Tl or Pb is typically about 10% too narrow.", "With spin–orbit coupling a gap in r²SCAN+rVV10 is usually too narrow, so it needn't be nearer the real one than the gap without."], "structure": {"cell": {"a": 4.273, "b": 13.341, "c": 10.609}, "sites": [["Tl", "4c", 0, 0.2522, 0.25], ["Sr", "4a", 0, 0, 0], ["Cl", "4c", 0, 0.9229, 0.25], ["Cl", "8f", 0, 0.3605, 0.5525]], "relaxed_in": "r²SCAN+rVV10", "before_relaxation": {"source": "a calculated one, made by putting other elements into a structure from the Materials Project or the Crystallography Open Database and relaxing it with the learned potential PET-OMat", "space_group": "Cmcm", "cell": {"a": 4.313, "b": 14.135, "c": 10.774}, "sites": [["Tl", "4c", 0, 0.2583, 0.25], ["Sr", "4a", 0, 0, 0], ["Cl", "4c", 0, 0.9222, 0.25], ["Cl", "8f", 0, 0.3673, 0.5533]]}}, "values": {"formation_energy_eV_per_atom": -2.209, "energy_above_hull_meV_per_atom": 44, "cohesive_energy_eV_per_atom": 3.86, "band_gap_eV": 4.31, "gap_is_direct": false, "least_direct_gap_eV": 4.56, "density_g_per_cm3": 4.38, "volume_Å3_per_atom": 30.24, "magnetic_order": "none", "formation_energy_with_spin_orbit_eV_per_atom": -2.171, "band_gap_with_spin_orbit_eV": 4.08, "least_direct_gap_with_spin_orbit_eV": 4.34, "dimensions_of_bonding": 3, "is_polar": false, "nearest_neighbours_Å": {"Sr–Cl": 2.84, "Tl–Cl": 3.12}, "neighbours": {"Tl": "8 Cl (2 at 3.12, 4 at 3.35 and 2 at 3.52 Å)", "Sr": "6 Cl (2 at 2.84 and 4 at 2.89 Å) [SrCl₆ octahedron, angles 85 to 95°]", "Cl1": "2 Sr at 2.84 Å and 2 Tl at 3.12 Å", "Cl2": "2 Sr at 2.89 Å (95° apart) and 3 Tl (2 at 3.35 and 1 at 3.52 Å)"}, "lowest_mixture_of_other_formulas": [{"formula": "TlSr2Cl5", "space_group": "P2_1/c", "share_of_atoms": 0.8, "formation_energy_eV_per_atom": -2.512, "structure_is_from": "the Materials Project"}, {"formula": "TlCl", "space_group": "Pm-3m", "share_of_atoms": 0.2, "formation_energy_eV_per_atom": -1.214, "structure_is_from": "the Materials Project"}], "energy_above_that_mixture_meV_per_atom": 44}, "notes_on_the_results": {"notes": ["Through its 8 Cl, Tl shares faces with 2 Tl, edges with 4 Tl and 6 Sr, and corners with 4 Sr. Through its 6 Cl, Sr shares edges with 6 Tl and 2 Sr, and corners with 4 Tl and 2 Sr (Sr–Cl–Sr 138°).", "The formation energy is relative to hcp Tl, fcc Sr (ferromagnetic in r²SCAN+rVV10, unlike the real metal; the moments lower that metal by about 8 meV per Sr atom) and Cl₂ molecules.", "The relaxed crystal is itself among the listed phases, one built by analogy with a form of TlCaCl₃.", "No moments survive from a start with parallel spins.", "The band gap is indirect, from Γ to the zone-boundary point k = (0, 1, 0). The least direct gap lies at the zone-boundary point k = (0, 1, 0). Here k is in the reciprocal axes of the conventional cell."], "on_the_method": {"known_error": "On compounds with a large volume per atom in our tests, it missed measured formation enthalpies by 0.06 eV per atom and volumes by 1.7% on average. Its competing phases and elements may have used any of our builds. Put on one zero, their energies agreed within 0.13 meV per atom in nine of ten, but about one magnetic run in fifty ended in another state."}}, "run_times": {"relaxation_and_ground_state": ["The learned potential PET-MAD, first guess at the structure, which DFT may not use (10 atoms): 15 s on 4 vCPUs (Intel Xeon).", "Our DFT code, r²SCAN+rVV10 single point, 2 runs (10 atoms): 9 s (48 k-points, spin-polarised) and 29 s (24 k-points) on 4 vCPUs (AMD EPYC).", "Our DFT code, r²SCAN+rVV10 relaxation, 2 runs (10 atoms): 7 s (144 k-points, 2 steps) and 12 s (48 k-points, 7 steps) on 4 vCPUs (AMD EPYC 9R45).", "Our DFT code, r²SCAN+rVV10 single point with band energies, 2 runs (10 atoms, 48 k-points): 6 s (bands at 8 k-points) and 26 s (bands at 52 k-points) on 4 vCPUs.", "Our DFT code, r²SCAN+rVV10+SOC single point with band energies (10 atoms, 24 k-points, bands at 10 k-points): 22 s on 4 vCPUs (Intel Xeon 6975P-C).", "Our DFT code, r²SCAN+rVV10+SOC single point with band energies (10 atoms, 24 k-points, with a search for the band edges over many further k-points): 3 s on one H100 GPU.", "Together these used 8.4 vCPU-minutes and 3 s of an H100."]}}